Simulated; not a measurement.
{"formula": "AgMn4Se8", "space_group": "F-43m", "property": "plasma frequency and Fermi velocity", "method": {"name": "r²SCAN", "program": "The DFT code and BoltzTraP2 26.3.1", "known_error": "In our tests on 28 metals, its plasma frequencies missed the measured ones by 13% in the median and were mostly too high, most of all in the magnets Fe and FeSn, at 1.7 and 2.6 times the measured."}, "notes": ["BoltzTraP2 interpolated the bands from 35 irreducible k-points. The sums over the Fermi surface are at 300 K, without spin–orbit coupling. The plasma frequency is Drude's, unscreened. All electrons are taken to have one mean free path λ, which isn't calculated. Correlations that make electrons heavier are left out.", "These are the figures of the magnetic order that is given, and can change much with that order.", "The remaining notes are on the crystal's structure and ground state.", "Without a U, r²SCAN can turn an insulating sulfide or selenide with moments into a metal, as r²SCAN did GaV₄S₈ in our tests, though most such metals had no gap in HSE06 either.", "r²SCAN can give a metal moments that are too large, or that the real one lacks, and can choose the wrong order."], "structure": {"cell": {"a": 10.523}, "sites": [["Ag", "4a", 0, 0, 0], ["Mn", "16e", 0.3791, 0.3791, 0.3791], ["Se", "16e", 0.1388, 0.1388, 0.1388], ["Se", "16e", 0.6177, 0.6177, 0.6177]], "relaxed_in": "r²SCAN", "starting_structure": "a calculated one from the Alexandria database"}, "values": {"plasma_frequency_eV": 2.15, "rms_fermi_velocity_1e5_m_per_s": 3.11, "resistivity_times_mean_free_path_1e-16_ohm_m2": 35.9, "spin_polarisation_of_current_percent": 100}, "ground_state": {"method": "r²SCAN", "program": "dft", "energy_above_hull_meV_per_atom": 14, "magnetic_order": "ferromagnetic"}, "notes_on_the_results": {"notes": ["The mean plasma frequency is 2.15 eV for the majority spin and 0.01 eV for the minority spin, which add in squares. In these sums the two spins have 0.41 and 0.00 states per eV and atom. With one relaxation time, the current's spin polarisation is 100%, in favour of the majority spin."]}, "run_times": {"this_property": ["r²SCAN single point with band energies, 3 runs (13 atoms, 7×7×7 k-mesh, spin-polarised): from 13 s (bands at 20 k-points) to 60 s (bands at 320 k-points) on 16 vCPUs (AMD EPYC), summing to 95 s.", "BoltzTraP2, band interpolation and Boltzmann transport, 2 runs (13 atoms): 3 s (10 bands, 20 irreducible k-points) and 4 s (11 bands, 35 irreducible k-points) on 4 vCPUs (AMD EPYC).", "Together these used 26 vCPU-minutes."]}}